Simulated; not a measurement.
{"formula": "URh2Ge2", "space_group": "I4/mmm", "property": "orbital make-up of the electronic states", "method": {"name": "r²SCAN, with Löwdin's projections of the states", "program": "our DFT code", "known_error": "In our tests on 61 crystals, our DFT code and VASP agreed within 0.05 eV on a centre and 1 point on a share nine times in ten, but another choice of orbitals often changes a share by 10 to 60% of itself, and typically moves a centre by 0.1 eV, or by 0.3 for an early metal's d and 0.7 for a metal's p."}, "notes": ["Our DFT code projects the states on free atoms' orbitals, made orthogonal by Löwdin's method, and our own script averages over energy, so counts and shares are approximate.", "A shell's centre is the mean energy of the middle 80% of its filled states, over all its element's atoms, and its marks are the means around their 10% and 90% points. Its count includes its share of the bonds, so a formally empty shell has one too.", "Energies are from the Fermi level, and states are counted down to −12 eV, or −17 for U 6d, Ge 4s and Ge 4p. A shell may have gaps between its marks, so its centre is a mean and needn't be a level. Weight in a distant band can pull a mark far out, and the centre too.", "In reality the 5f states of U are much changed by spin–orbit coupling and by correlation, which are left out, so their figures are only a rough guide.", "Densities of states are of both spins, and are converged to about 5%, except beside narrow peaks and in dips. Those at the Fermi level are averaged over about 0.1 eV, so beside a steep edge they take in its tail.", "The rest of the states lies in shells that aren't named, such as most elements' outer s, or in no orbital, as between the atoms. Most metals' empty p shells aren't projected on, so their neighbours' counts and shares take in part of that weight.", "The d shell of U is wide enough to take in part of the neighbours' states, so its weight in the filled states and at the Fermi level can be too high.", "The remaining notes are on the crystal's structure and ground state.", "A partly filled 5f shell has several states in r²SCAN, and a calculation can end in one that is up to 0.1 eV per atom above the lowest, with another gap and another ranking of the magnetic orders. In our tests, r²SCAN's volumes for metals with moments on uranium ran from 4% too small to 7% too large.", "DFT can miss strong correlation in the 5f bands of uranium, so the real states at the Fermi level may be quite different.", "r²SCAN can give a metal moments that are too large, or that the real one lacks, and can choose the wrong order."], "caution": "The crystal's structure or ground state is in some doubt; see the notes after the results.", "values": {"filled_shells": {"U 6d": {"electrons_per_atom": 2.5, "centre_eV": -3.26, "lower_mark_eV": -8.9, "upper_mark_eV": -0.6}, "U 5f": {"electrons_per_atom": 2.9, "centre_eV": -0.86, "lower_mark_eV": -2.5, "upper_mark_eV": -0.3}, "Rh 4d": {"electrons_per_atom": 8.3, "centre_eV": -3.26, "lower_mark_eV": -5.3, "upper_mark_eV": -1.6}, "Ge 4s": {"electrons_per_atom": 1.3, "centre_eV": -9.75, "lower_mark_eV": -11.1, "upper_mark_eV": -5.1}, "Ge 4p": {"electrons_per_atom": 2.7, "centre_eV": -3.99, "lower_mark_eV": -6.5, "upper_mark_eV": -1.2}}, "states_at_the_fermi_level_per_eV_per_atom": 0.71, "mean_states_per_eV_per_atom_in_ranges_from_the_fermi_level": {"−1.5 to 0 eV": 0.74, "−0.3 to 0 eV": 0.57, "0 to 0.3 eV": 0.79, "0 to 1.5 eV": 1.09}, "shares_at_the_fermi_level_percent": {"Rh 4d": 40, "U 5f": 25, "U 6d": 16, "Ge 4p": 14, "Ge 4s": 1, "the rest": 3}, "states_at_the_fermi_level_per_eV_per_atom_of_its_element": {"U 6d": 0.59, "U 5f": 0.9, "Rh 4d": 0.72, "Ge 4s": 0.016, "Ge 4p": 0.25}}, "structure": {"cell": {"a": 4.153, "c": 10.256}, "sites": [["U", "2a", 0, 0, 0], ["Rh", "4d", 0, 0.5, 0.25], ["Ge", "4e", 0, 0, 0.3785]], "relaxed_in": "r²SCAN", "starting_structure": "a calculated one from the Materials Project"}, "ground_state": {"method": "r²SCAN", "program": "our DFT code", "energy_above_hull_meV_per_atom": 0, "magnetic_order": "antiferromagnetic"}, "notes_on_the_results": {"notes": ["Within 1.5 eV of the Fermi level the density of states, per eV and atom and averaged over about 0.1 eV, is highest (2.12) at +1.00 eV. It stays above half of that from +0.78 to +1.18 eV. Within 1.5 eV of the Fermi level it is lowest (0.40) at −0.30 eV.", "The remaining notes are on the crystal's structure and ground state.", "The ground state's moments on uranium are the spins alone, without the orbital moments that spin–orbit coupling brings. The real moments on uranium, and their order, may be quite different, and in many such metals they vanish."]}, "run_times": {"this_property": ["Our DFT code, r²SCAN single point with density of states (10 atoms, 294 k-points, 1,859-point k-mesh for the density of states, spin-polarised): 69 s on 16 vCPUs (AMD EPYC)."]}}